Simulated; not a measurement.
{"formula": "LaOS", "space_group": "Cmce", "property": "self-trapping of a carrier as a small polaron", "of": {"carrier": "hole"}, "method": {"name": "r²SCAN supercell at one k-point, searched from several distortions in PBEsol, with the carrier's self-interaction avoided by taking its energy from an orbital of the distorted, neutral cell and its forces from a run with a twentieth of it", "program": "VASP 6.6.1, with our DFT code for the permittivities", "known_error": "In 34 cases in oxides and halides, of which only three were free holes, it agreed with measurement on whether a carrier traps itself."}, "notes": ["A starting distortion around a single atom was calculated for S and La, and for no other element.", "The remaining notes are on the crystal's structure and ground state.", "The gap in r²SCAN is typically 20 to 30% too narrow, by our tests."], "structure": {"cell": {"a": 13.271, "b": 5.95, "c": 5.945}, "sites": [["La", "8d", 0.1612, 0, 0], ["O", "8e", 0.25, 0.2442, 0.25], ["S", "8f", 0, 0.1247, 0.625]], "relaxed_in": "r²SCAN", "starting_structure": "a measured one from the Crystallography Open Database"}, "values": {"trapping_energy_eV": 0.0}, "ground_state": {"method": "r²SCAN", "program": "our DFT code", "energy_above_hull_meV_per_atom": 0, "magnetic_order": "none"}, "notes_on_the_results": {"notes": ["The supercell has 72 atoms, and its images lie 11.9 Å apart. In that cell, at one mean-value k-point, away from Γ, VASP relaxed five starting distortions with PBEsol, in which none bound the hole, and then the likeliest of them with r²SCAN. In r²SCAN, at that k-point, the undistorted cell's highest filled orbital is 83% on S and 12% on La, counting only what lies within spheres about the atoms.", "No self-trapped hole was found. From the likeliest starting structure it spread too far to count as localised in both functionals, even when the forces that it exerts on the atoms were artificially increased. So the trapping energy is given as 0. A large polaron, wider than the cell, isn't ruled out."]}, "run_times": {"this_property": ["Our DFT code, r²SCAN single point (12 atoms, 36 k-points): 7 s on 4 vCPUs (AMD EPYC).", "Our DFT code, r²SCAN DFPT Γ-point phonons, permittivity and Born charges with their ground state (12 atoms, 64 k-points, further k-points of its own for the field's response): 41 s on 16 vCPUs (AMD EPYC).", "pydefect, finite-size charge corrections, 3 runs: 2 to 3 s each on 4 vCPUs, summing to 7 s."]}}